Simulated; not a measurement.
{"formula": "NaAuSe2", "space_group": "P2_1/c", "property": "Seebeck coefficient against doping and temperature", "of": {"carriers": "electrons"}, "method": {"name": "Boltzmann equation at a constant relaxation time, on r²SCAN's bands with spin–orbit coupling", "program": "The DFT code and BoltzTraP2 26.3.1", "known_error": "In our only tests with gaps over 1 eV in r²SCAN, on three oxides and TiCoSb, whose gaps reach 2.2 eV, it fell short of all 14 measured coefficients, typically by a third. Our checks add no k-points between the lines that a note describes, so a value can occasionally be off by several times what they show, above all where many bands cross near an edge, as in a supercell."}, "notes": ["Each mass is that of one parabolic band with as many electrons and the same conductivity or Seebeck coefficient. Those are of the electrons alone, and count the undoped crystal's own among them.", "The values without an axis are for grains of all orientations side by side. In so low a symmetry the axes are the conductivity's principal ones, which are found anew at each doping and temperature.", "While one sign of carrier conducts, the coefficient depends on how the relaxation time changes with energy, and not on its length. The second set of values has scattering in proportion to the density of states, which in doped crystals missed measurements by more, nearly always falling short, and sometimes had the wrong sign.", "The highest power factor is sought among the dopings of 10¹⁷ to 10²¹ per cm³ that give the coefficient the carriers' own sign, and leave the Fermi level within 0.5 eV of the gap.", "Doping only moves the Fermi level in the static crystal's bands, which is crude at 10²¹ per cm³. Phonon drag and polarons are left out, and whether the crystal can be so doped or so heated isn't calculated.", "The remaining notes are on the crystal's structure and ground state.", "The gap in r²SCAN is typically 20 to 30% too narrow, by our tests."], "caution": "Some of these results are doubtful; see the notes after them.", "structure": {"cell": {"a": 7.006, "b": 8.467, "c": 6.78, "beta": 104.84}, "sites": [["Na", "4e", 0.23, 0.1317, 0.012], ["Au", "4e", 0.2831, 0.6311, 0.9937], ["Se", "4e", 0.0855, 0.6695, 0.253], ["Se", "4e", 0.4811, 0.0765, 0.7138]], "relaxed_in": "r²SCAN", "starting_structure": "a measured one from the Crystallography Open Database"}, "values": {"net_doping_per_cm3": [1e+18, 1e+19, 1e+20, 1e+21], "seebeck_coefficient_microvolt_per_K": {"300 K": [-651, -453, -260, -91], "600 K": [-726, -528, -331, -139], "900 K": [-549, -556, -362, -164]}, "seebeck_coefficient_with_scattering_by_density_of_states_microvolt_per_K": {"300 K": [-594, -396, -207, -60], "600 K": [-688, -490, -294, -116], "900 K": [-544, -535, -342, -155]}, "seebeck_coefficient_by_axis_microvolt_per_K": {"best conducting": {"300 K": [-643, -445, -252, -83], "600 K": [-716, -518, -320, -126], "900 K": [-592, -545, -350, -151]}, "second": {"300 K": [-675, -477, -282, -108], "600 K": [-749, -551, -353, -158], "900 K": [-517, -573, -380, -180]}, "third": {"300 K": [-639, -441, -246, -76], "600 K": [-713, -514, -317, -128], "900 K": [-496, -547, -355, -160]}}, "conductivity_over_relaxation_time_1e18_per_ohm_m_s": {"300 K": [0.024, 0.24, 2.4, 20], "600 K": [0.019, 0.19, 1.9, 17], "900 K": [0.026, 0.16, 1.6, 14]}, "conductivity_over_relaxation_time_by_axis_1e18_per_ohm_m_s": {"best conducting": {"300 K": [0.04, 0.4, 3.8, 31], "600 K": [0.03, 0.3, 2.9, 25], "900 K": [0.036, 0.24, 2.3, 20]}, "second": {"300 K": [0.02, 0.2, 2.0, 21], "600 K": [0.02, 0.2, 2.0, 19], "900 K": [0.03, 0.18, 1.8, 17]}, "third": {"300 K": [0.013, 0.13, 1.2, 8.9], "600 K": [0.0091, 0.091, 0.89, 7.3], "900 K": [0.012, 0.072, 0.7, 6.1]}}, "undoped_seebeck_coefficient_microvolt_per_K": {"600 K": -397, "900 K": -302}, "undoped_seebeck_coefficient_with_scattering_by_density_of_states_microvolt_per_K": {"600 K": -282, "900 K": -320}, "undoped_seebeck_coefficient_by_axis_microvolt_per_K": {"best conducting": {"600 K": -601, "900 K": -413}, "second": {"600 K": -201, "900 K": -219}, "third": {"600 K": -308, "900 K": -210}}, "undoped_conductivity_over_relaxation_time_1e18_per_ohm_m_s": {"600 K": 0.0003, "900 K": 0.018}, "undoped_conductivity_over_relaxation_time_by_axis_1e18_per_ohm_m_s": {"best conducting": {"600 K": 0.0004, "900 K": 0.023}, "second": {"600 K": 0.00035, "900 K": 0.022}, "third": {"600 K": 0.00015, "900 K": 0.0086}}, "undoped_carriers_of_each_sign_per_cm3": {"600 K": 1e+16, "900 K": 7.7e+17}, "fermi_level_above_the_conduction_band_bottom_eV": {"300 K": [-0.13, -0.07, -0.01, 0.09], "600 K": [-0.32, -0.2, -0.08, 0.07], "900 K": [-0.5, -0.35, -0.17, 0.03]}, "conductivity_mass_in_electron_masses": {"300 K": [1.2, 1.2, 1.2, 1.4], "600 K": [1.4, 1.4, 1.5, 1.7], "900 K": [1.7, 1.7, 1.8, 2.0]}, "seebeck_mass_in_electron_masses": {"300 K": [3.4, 3.4, 3.4, 3.2], "600 K": [3.0, 3.0, 3.0, 2.7], "900 K": [2.6, 2.6, 2.6, 2.3]}, "highest_power_factor_over_relaxation_time_1e10_W_per_m_K2_s": {"300 K": 21, "600 K": 35, "900 K": 39}, "doping_at_that_power_factor_per_cm3": {"300 K": 4e+20, "600 K": 6e+20, "900 K": 7e+20}, "seebeck_coefficient_at_that_power_factor_microvolt_per_K": {"300 K": -156, "600 K": -179, "900 K": -190}, "gap_of_these_bands_eV": 1.1}, "ground_state": {"method": "r²SCAN", "program": "dft", "energy_above_hull_meV_per_atom": 0, "magnetic_order": "none"}, "notes_on_the_results": {"notes": ["The undoped crystal's own electrons and holes change the coefficient by 10 μV/K or more up to 10¹⁸ per cm³ at 900 K, and the second set's often at heavier doping and lower temperature too. Those values hang on the gap, and on giving electrons and holes the same relaxation time. r²SCAN usually makes a gap too narrow.", "The bands have a gap of 1.10 eV, against a gap of 1.13 eV without spin–orbit coupling.", "Within 0.3 eV of their bottom, the conduction bands have minima at a point near k = (0.08, 0, −0.48) (2 valleys), at the zone-boundary point k = (0.5, 0, 0) (one valley, 0.02 eV higher) and at a point near k = (0.27, 0.5, −0.33) (2 valleys, 0.17 eV higher). Here k is in the reciprocal axes of the conventional cell. Valleys with a barrier of under 15 meV between them count as one. Where two bands cross, the interpolation can make the crossing look like a valley.", "The sums count the calculated bands' states within 1.2 eV of the band edges, with BoltzTraP2's limit on the Fermi function's argument (fd._FD_XMAX) set to 60. For the second set, our script finds the mean squared velocity at each energy in bins of 0.005 meV, on up to eight randomly shifted k-meshes.", "BoltzTraP2 interpolated the bands from 1,080 k-points that symmetry leaves distinct, and misses further points near the edges by about 1 meV. The crystal's lattice planes lie up to 8.5 Å apart, so each k-point near a band edge was put on a line of 16 across the zone, at right angles to those planes. As a check, the sums were repeated with lines of half as many, and with a Fourier series that is smoother from one line to the next, each time with other random shifts. That changes the given tables of Seebeck coefficients and conductivities by 2% or less, with a coefficient's size taken as at least 86 μV/K and at most 500.", "The undoped values hang on the gap, and the coefficient above all on the assumption that electrons and holes have the same relaxation time. At 600 K they hold only for a perfect crystal, since a real one's defects can outnumber so few carriers. At 300 K so few carriers cross the gap that they aren't given.", "The remaining notes are on the crystal's structure and ground state.", "Learned potentials relaxed some other structures of this formula and put them higher, and DFT didn't calculate them, so one may still be lower."]}, "run_times": {"this_property": ["r²SCAN+SOC single point with band energies, 5 runs (16 atoms, 36 k-points): from 24 s (bands at 40 k-points) to 2.4 min (bands at 119 k-points) on 16 vCPUs, summing to 8.0 min.", "r²SCAN+SOC single point with band energies, 4 runs (16 atoms, 36 k-points): from 99 s (bands at 148 k-points) to 7.2 min (bands at 149 k-points) on 16 vCPUs (Intel Xeon), summing to 14 min.", "BoltzTraP2, band interpolation and Boltzmann transport, 3 runs (16 atoms, 14 bands): from 10 s (872 irreducible k-points) to 19 s (1,080 irreducible k-points) on 4 vCPUs (AMD EPYC), summing to 44 s.", "BoltzTraP2, band interpolation and search for valleys (16 atoms, 14 bands, 492 irreducible k-points): 2 s on 4 vCPUs (Intel Xeon).", "Together these used 5.9 vCPU-hours."]}}